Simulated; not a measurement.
{"formula": "Mo3Si", "space_group": "Pm-3n", "property": "core-level binding energy in X-ray photoemission", "of": {"line": "Si 2p3/2"}, "method": {"name": "HSE06 without the valence electrons' spin–orbit coupling, with a core electron lifted to the Fermi level on one atom in a supercell of 32 atoms, and the valence electrons relaxed (ΔSCF)", "program": "dft", "known_error": "In our tests without moments, this calculation in HSE06 missed 25 measured lines of B to Ti by 0.45 eV on average, mostly on the low side."}, "notes": ["The energies are the calculation's own, with no measured line to set their scale. In the supercell, the DFT code's search for a lower state of the electrons was off. Satellites, vibrations and surfaces are left out."], "structure": {"cell": {"a": 4.885}, "sites": [["Mo", "6c", 0.25, 0, 0.5], ["Si", "2a", 0, 0, 0]], "relaxed_in": "r²SCAN", "starting_structure": "a measured one from the Crystallography Open Database"}, "values": {"binding_energy_from_the_fermi_level_eV": 99.66, "counted_from": "the Fermi level"}, "ground_state": {"method": "r²SCAN", "program": "dft", "energy_above_hull_meV_per_atom": 0, "magnetic_order": "none"}, "notes_on_the_results": {"notes": ["The same calculation in plain r²SCAN gives 101.32 eV. Part of that difference is the core's own, and alike in all of the element's crystals."]}, "run_times": {"this_property": ["HSE06 single point (8 atoms, 256 k-points): 22 s on 16 vCPUs (AMD EPYC).", "HSE06 ΔSCF core-level binding energy from a ground state and a spin-polarised core-hole run (32 atoms, 4×4×4 k-mesh): 7.5 min on 16 vCPUs (AMD EPYC).", "r²SCAN single point (8 atoms, 256 k-points): 4 s on 4 vCPUs (AMD EPYC).", "r²SCAN ΔSCF core-level binding energy from a ground state and a spin-polarised core-hole run (32 atoms, 4×4×4 k-mesh): 18 s on 16 vCPUs (AMD EPYC).", "Together these used 2.2 vCPU-hours."]}}